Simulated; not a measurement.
{"formula": "Y2InSn2", "space_group": "P4/mbm", "property": "optical response and colour of a metal", "method": {"name": "r²SCAN", "program": "dft", "known_error": "In our tests on 21 metals, its reflectance near 633 nm missed the measured one by 4 percentage points in the median, but by 19 to 28 in copper, TiN and AuAl₂, and in an earlier test by 38 in VN."}, "notes": ["The spectrum is that of independent particles, without local fields or spin–orbit coupling. The free electrons' damping isn't calculated, but taken as 0.1 eV. The transitions between bands are smeared by 0.1 eV, and their lifetimes, which would smooth peaks and dips, are left out.", "A reflectance is a flat surface's at normal incidence, and the colour is that of its mirror reflection in daylight. They and ε are means over polarisations. The film is free-standing and has that mean ε, and the sunlight is AM1.5G. The sphere is far smaller than the wavelength, and a value for a range is a mean over photon energy. The dip is the lowest clear local minimum from 390 to 750 nm, and its place is only rough.", "The lowest plasmon is taken as the first energy at which ε₁ rises through zero with an ε₂ under 2, or under 5 if that zero is sharp. The strongest peak of energy loss can lie far higher. Over 8 eV ε₁ often grazes zero, so the plasmon can be many eV wide, and another zero could have counted. Its energy hasn't been tested against measurement."], "values": {"unscreened_plasma_energy_of_free_electrons_eV": 3.5, "polarisation_of_plasmon_and_onset": "none, as they are those of the mean ε", "lowest_plasmon_eV": 13.39, "interband_onset_eV": null, "reflectance_percent": {"450 nm": 58, "550 nm": 51, "633 nm": 52, "650 nm": 54}, "permittivity_at_633_nm": {"ε1": 0.36, "ε2": 20}, "dip_in_reflectance": {"wavelength_nm": 600, "reflectance_percent": 50}, "interband_ε2": {"0.5 eV": 39, "0.75 eV": 43, "1 eV": 32, "1.25 eV": 25, "1.5 eV": 29, "2 eV": 20, "3 eV": 15, "5 eV": 6.5}, "colour_CIELAB": {"L*": 77, "a*": 1, "b*": -5, "C*": 5}, "sunlight_absorbed_by_an_opaque_piece_percent": 43, "daylight_through_a_10_nm_film_percent": 20, "width_of_hyperbolic_range_eV": 0.0, "absorption_of_a_small_sphere_in_water_um2_per_um3": {"400 to 700 nm": 13, "700 to 1350 nm": 4.9}, "mean_interband_ε2_from_800_to_2500_nm": 34}, "structure": {"cell": {"a": 7.809, "c": 4.419}, "sites": [["Y", "4g", 0.1757, 0.6757, 0], ["In", "2b", 0, 0, 0.5], ["Sn", "4h", 0.3706, 0.8706, 0.5]], "relaxed_in": "r²SCAN", "starting_structure": "a calculated one from the Alexandria database"}, "ground_state": {"method": "r²SCAN", "program": "dft", "energy_above_hull_meV_per_atom": 68, "magnetic_order": "none"}, "notes_on_the_results": {"notes": ["The mean ε₁ first rises through zero at 0.55 eV, but with an ε₂ of 48 that is too damped to count as a plasmon. The lowest zero that is sharp, or has little loss, is the plasmon at 13.39 eV.", "Up to 8 eV, the mean ε₂ of the transitions between bands has a local peak of 25 at 2.5 eV. It is already over 1 at 0.3 eV, the lowest energy that is looked at, so no onset is given. A clear window, in which it stays under 1 just above the plasmon, is looked for only where the plasmon lies under 5 eV.", "At 633 nm, by axis, ε is 0.00 + 25i across c and 1.1 + 11i along c. Depending on the polarisation, it reflects 57% across c and 42% along c, a contrast of 15 points.", "The absorption of a small sphere of it in water has no strong, clear peak between 0.5 and 5 eV, but rises to 82 μm² per μm³ by 5 eV. The sphere's plasmon needs ε₁ near −3.5 and a small ε₂.", "From 2.47 eV to 4.27 eV, ε₁ is negative for one polarisation and positive for another, and that is the widest of several such stretches. But to count as hyperbolic it has to be larger in size than ε₂ in both, and no such range is 0.05 eV wide. Within that stretch it comes nearest at 2.96 eV, where ε is −9.0 + 16i across c and 4.7 + 12i along c."]}, "run_times": {"this_property": ["r²SCAN single point with independent-particle optics (10 atoms, 216 k-points, 158 bands, k·p interpolation between the k-points): 1.9 min on 4 vCPUs (AMD EPYC)."]}}